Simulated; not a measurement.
{"formula": "LaO(NO3)", "space_group": "Pmmn", "property": "phonon spectrum", "method": {"name": "harmonic phonons by finite displacements in r²SCAN", "program": "Our DFT code for the forces and phonopy 4.13 for the interpolation, with our own scripts for the force constants and sums", "known_error": "In our tests of r²SCAN, 11 of 136 crystals with a measured structure had an imaginary mode, and in 7 crystals whose lowest mode was at 20i to 73i cm⁻¹, VASP's lay within 9 cm⁻¹ of it."}, "notes": ["The force constants are from frozen waves at 10 distinct wavevectors, on a superlattice that is at least 12 Å across.", "The LO–TO splitting is from Born charges and ε∞ found by perturbation theory in our DFT code with r²SCAN.", "The optical frequencies at Γ are without the shift of the longitudinal modes.", "The zone's boundary is listed only where a wave doubles the cell.", "The dispersion's lines are in the reciprocal axes of the conventional cell, and run from Γ up to the wave that doubles the primitive cell. A point with * is interpolated, which is least sure for the lowest branches, and can make a real mode imaginary. At ζ = 0 the longitudinal modes have their shift for that direction.", "A negative frequency is an imaginary one.", "Wavevectors q are in the reciprocal axes of the conventional cell.", "The remaining notes are on the crystal's structure and ground state.", "The gap in r²SCAN is typically 20 to 30% too narrow, by our tests."], "caution": "Some of these results are doubtful; see the notes after them.", "values": {"has_imaginary_modes": true, "most_imaginary_frequency_cm-1": -74, "most_imaginary_at": "Γ", "highest_frequency_cm-1": 1598, "optical_frequencies_at_gamma_cm-1": [-74, 84, 104, 112, 115, 118, 123, 139, 141, 146, 177, 203, 203, 204, 204, 212, 298, 326, 331, 352, 425, 706, 707, 713, 714, 818, 821, 1116, 1119, 1314, 1314, 1501, 1518], "highest_longitudinal_frequency_at_gamma_cm-1": 1598, "frequencies_at_zone_boundary_cm-1": {"q = (0, 0, 1/2)": [-63, 27, 47, 68, 71, 86, 89, 102, 130, 133, 133, 143, 177, 197, 200, 204, 206, 211, 213, 297, 326, 331, 352, 486, 706, 707, 713, 714, 818, 821, 1119, 1119, 1313, 1314, 1501, 1598], "q = (1/2, 0, 1/2)": [-20, -20, 80, 80, 99, 99, 99, 99, 113, 113, 164, 164, 190, 190, 201, 201, 203, 203, 274, 274, 336, 336, 448, 448, 710, 710, 710, 710, 825, 825, 1116, 1116, 1307, 1307, 1486, 1486], "q = (1/2, 0, 0)": [8, 8, 78, 78, 103, 103, 111, 111, 111, 111, 173, 173, 177, 177, 196, 196, 197, 197, 275, 275, 335, 335, 453, 453, 710, 710, 710, 710, 825, 825, 1116, 1116, 1307, 1307, 1485, 1485], "q = (1/2, 1/2, 0)": [36, 36, 94, 94, 95, 95, 120, 120, 140, 140, 178, 178, 200, 200, 219, 219, 220, 220, 258, 258, 316, 316, 478, 478, 702, 702, 720, 720, 824, 824, 1107, 1107, 1336, 1336, 1474, 1474], "q = (0, 1/2, 1/2)": [46, 46, 81, 81, 86, 86, 116, 116, 123, 123, 164, 164, 171, 171, 216, 216, 237, 237, 325, 325, 338, 338, 401, 401, 702, 702, 721, 721, 819, 819, 1107, 1107, 1348, 1348, 1510, 1510], "q = (1/2, 1/2, 1/2)": [48, 48, 99, 99, 106, 106, 129, 129, 141, 141, 169, 169, 200, 200, 211, 211, 220, 220, 260, 260, 317, 317, 475, 475, 702, 702, 720, 720, 824, 824, 1107, 1107, 1336, 1336, 1474, 1474], "q = (0, 1/2, 0)": [64, 64, 76, 76, 87, 87, 123, 123, 130, 130, 157, 157, 164, 164, 219, 219, 236, 236, 325, 325, 336, 336, 402, 402, 702, 702, 721, 721, 819, 819, 1107, 1107, 1358, 1358, 1503, 1503]}, "dispersion_cm-1": {"(ζ, 0, 0)": {"ζ = 0": [-74, 0, 0, 0, 84, 104, 115, 118, 123, 125, 139, 141, 146, 177, 203, 203, 204, 212, 230, 327, 331, 352, 425, 480, 706, 707, 713, 714, 820, 821, 1116, 1119, 1313, 1313, 1501, 1518], "ζ = 1/4*": [-64, 46, 51, 76, 96, 101, 102, 105, 118, 138, 146, 160, 167, 187, 189, 190, 196, 213, 244, 317, 325, 354, 427, 479, 707, 708, 713, 713, 823, 823, 1116, 1117, 1309, 1310, 1490, 1504], "ζ = 1/2": [8, 8, 78, 78, 103, 103, 111, 111, 111, 111, 173, 173, 177, 177, 196, 196, 197, 197, 275, 275, 335, 335, 453, 453, 710, 710, 710, 710, 825, 825, 1116, 1116, 1307, 1307, 1485, 1485]}, "(0, ζ, 0)": {"ζ = 0": [-74, 0, 0, 0, 84, 104, 112, 115, 123, 139, 141, 144, 146, 177, 203, 203, 204, 204, 298, 327, 331, 352, 378, 425, 706, 707, 713, 714, 818, 821, 1116, 1119, 1313, 1406, 1501, 1518], "ζ = 1/4*": [-40, 50, 51, 65, 92, 94, 110, 115, 129, 134, 152, 168, 170, 174, 176, 196, 220, 233, 307, 329, 331, 344, 390, 419, 704, 709, 714, 718, 818, 821, 1110, 1115, 1327, 1390, 1499, 1513], "ζ = 1/2": [64, 64, 76, 76, 87, 87, 123, 123, 130, 130, 157, 157, 164, 164, 219, 219, 236, 236, 325, 325, 336, 336, 402, 402, 702, 702, 721, 721, 819, 819, 1107, 1107, 1358, 1358, 1503, 1503]}, "(0, 0, ζ)": {"ζ = 0": [-74, 0, 0, 0, 84, 104, 112, 115, 118, 139, 141, 146, 177, 190, 203, 203, 204, 204, 212, 298, 327, 331, 352, 486, 706, 707, 713, 714, 818, 821, 1119, 1119, 1313, 1313, 1501, 1598], "ζ = 1/4*": [-69, 18, 29, 42, 78, 95, 98, 124, 125, 126, 139, 145, 177, 194, 201, 204, 204, 208, 213, 298, 326, 331, 352, 486, 706, 707, 713, 714, 818, 821, 1119, 1119, 1313, 1314, 1501, 1598], "ζ = 1/2": [-63, 27, 47, 68, 71, 86, 89, 102, 130, 133, 133, 143, 177, 197, 200, 204, 206, 211, 213, 297, 326, 331, 352, 486, 706, 707, 713, 714, 818, 821, 1119, 1119, 1313, 1314, 1501, 1598]}}, "density_of_states": {"bin_width_cm-1": 100, "percent_of_modes": [14, 27, 11, 8, 5, 0, 0, 11, 6, 0, 0, 6, 0, 6, 4, 2], "percent_imaginary": 1.5}, "mean_frequency_cm-1": null, "zero_point_energy_meV_per_atom": null, "vibrational_entropy_J_per_K_mol_atoms": null, "isochoric_heat_capacity_J_per_K_mol_atoms": null}, "structure": {"origin_choice": 2, "cell": {"a": 4.025, "b": 4.77, "c": 8.069}, "sites": [["La", "2a", 0.25, 0.25, 0.1307], ["N", "2a", 0.25, 0.25, 0.6308], ["O", "2a", 0.25, 0.25, 0.4794], ["O", "2b", 0.25, 0.75, 0.0272], ["O", "4e", 0.25, 0.024, 0.7115]], "relaxed_in": "r²SCAN", "starting_structure": "a calculated one from the Materials Project"}, "ground_state": {"method": "r²SCAN", "program": "our DFT code", "energy_above_hull_meV_per_atom": 40, "magnetic_order": "none"}, "notes_on_the_results": {"notes": ["There are imaginary modes at 4 of the 10 wavevectors that were calculated. The lowest calculated mode is 74i cm⁻¹ at Γ. It has 97% of its kinetic energy on O. O moves furthest. So the crystal would distort at 0 K, unless zero-point motion prevents it. Heat can make such a structure stable, which harmonic phonons can't show.", "The sums over the modes don't count as values, since they need every mode to be real. With every imaginary mode, which is 1.5% of all, taken as a real one of the same size, the sums over the zone give a mean frequency of 470 cm⁻¹, a zero-point energy of 87.4 meV per atom, and at 298 K an entropy of 22.7 and a heat capacity of 17.1 J/(K·mol of atoms). The lowest gap in the spectrum runs from 487 to 702 cm⁻¹.", "The remaining notes are on the crystal's structure and ground state.", "The crystal lies 40 meV per atom above another structure of this formula, one built by analogy with a form of YNO₄, in space group Pcca."]}, "run_times": {"this_property": ["Our DFT code, r²SCAN single point, 13 runs (12 atoms, 128 k-points): 22 to 37 s each on 4 vCPUs (Intel Xeon), summing to 6.6 min.", "Our DFT code, r²SCAN single point, 58 runs: from 8 s (24 atoms, 64 k-points) to 52 s (48 atoms, 32 k-points) on 16 vCPUs, summing to 20 min.", "Our DFT code, r²SCAN DFPT permittivity and Born charges with their ground state (12 atoms, 72 k-points, further k-points of its own for the field's response): 11 s on 16 vCPUs (Intel Xeon).", "phonopy, phonon spectrum and thermal properties from given force constants (12 atoms): 4 s on 4 vCPUs (AMD EPYC).", "phonopy, phonon density of states from given force constants (12 atoms): 3 s on 4 vCPUs (AMD EPYC).", "phonopy, phonon dispersion from given force constants (12 atoms): 2 s on 4 vCPUs (AMD EPYC).", "Together these used 5.9 vCPU-hours."]}}